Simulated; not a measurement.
{"series": "Monolayers with Br as an adatom", "what_changes": "the host", "about": "These values are gathered from the members' own records, and the series may have further members that aren't given here. A pair of members is compared in the methods that have both. The methods disagree on it if two put it in opposite orders, each by more than any stated margin, and it's otherwise too close to tell if one is within that margin. Signs are counted likewise. A percentage is null where the mean size is within the margin. Agreement between methods doesn't show that they're right.", "quantities": [{"quantity": "the neutral defect's formation energy, with every element from its own phase, in eV", "methods_and_checks": ["Plane-wave DFT, of single defects or pairs in free-standing monolayers, in cells of 72 to 252 sites at Γ, with no spin–orbit coupling. Each charge's lowest shape and spin was searched for, and charged cells are corrected to a lone defect. HSE06, r²SCAN+rVV10 and rev-vdW-DF2 are relaxed on their own lattices. The screened hybrid, whose exact exchange follows the sheet's screening, is a single point on HSE06's structure. X_Y is X on a site of Y, v a vacancy, ad an adatom and i an interstitial. The levels missed their lab check, by about 15% of the gap against 12 that were measured on substrates, and ordered those no better than chance. HSE06's type of doping was right in 24 of 26 cases. No formation energy was checked against a measurement."], "members": [{"member": "Br_ad in MoS₂", "HSE06": 0.79, "r²SCAN+rVV10": 0.76, "rev-vdW-DF2": 0.73}, {"member": "Br_ad in WS₂", "HSE06": 0.81, "r²SCAN+rVV10": 0.79, "rev-vdW-DF2": 0.76}, {"member": "Br_ad in WSe₂", "HSE06": 0.66, "r²SCAN+rVV10": 0.65, "rev-vdW-DF2": 0.62}, {"member": "Br_ad in MoSe₂", "HSE06": 0.63, "r²SCAN+rVV10": 0.61, "rev-vdW-DF2": 0.59}, {"member": "Br_ad in MoTe₂", "HSE06": 0.33, "r²SCAN+rVV10": 0.3, "rev-vdW-DF2": 0.31}, {"member": "Br_ad in h-BN", "HSE06": 0.97, "r²SCAN+rVV10": 0.95, "rev-vdW-DF2": 0.98}, {"member": "Br_ad in InSe", "note": "In HSE06 the neutral adatom has moved one of the sheet's atoms 1.8 Å off its site, so this isn't a plain adatom's value.", "HSE06": 0.31, "r²SCAN+rVV10": 0.43, "rev-vdW-DF2": 0.44}, {"member": "Br_ad in phosphorene", "HSE06": 0.18, "r²SCAN+rVV10": 0.14, "rev-vdW-DF2": 0.09}, {"member": "Br_ad in HfS₂", "HSE06": 0.84, "r²SCAN+rVV10": 0.86, "rev-vdW-DF2": 0.8}, {"member": "Br_ad in PtSe₂", "HSE06": 0.41, "r²SCAN+rVV10": 0.37, "rev-vdW-DF2": 0.31}, {"member": "Br_ad in SnS₂", "HSE06": 0.84, "r²SCAN+rVV10": 0.86, "rev-vdW-DF2": 0.78}, {"member": "Br_ad in PdS₂", "HSE06": 0.49, "r²SCAN+rVV10": 0.28, "rev-vdW-DF2": 0.34}], "agreement": {"margin": 0.1, "all methods": {"on_each_member's_sign": {"agree": 11, "disagree": 0, "too_close_to_tell": 1}, "on_each_pair's_order": {"agree": 51, "disagree": 1, "too_close_to_tell": 14}}, "r²SCAN+rVV10 against HSE06": {"on_each_member's_sign": {"agree": 12, "disagree": 0}, "on_each_pair's_order": {"agree": 51, "disagree": 1, "too_close_to_tell": 14}, "mean_difference": -0.0217, "mean_absolute_difference_as_percent_of_the_mean_size": 8.0, "mean_absolute_difference_in_changes_between_members_as_percent_of_their_mean_size": 23.6}, "rev-vdW-DF2 against HSE06": {"on_each_member's_sign": {"agree": 11, "disagree": 0, "too_close_to_tell": 1}, "on_each_pair's_order": {"agree": 53, "disagree": 0, "too_close_to_tell": 13}, "mean_difference": -0.0425, "mean_absolute_difference_as_percent_of_the_mean_size": 10.9, "mean_absolute_difference_in_changes_between_members_as_percent_of_their_mean_size": 23.7}}}, {"quantity": "the (+1/0) level, in eV above the middle of each method's own gap", "methods_and_checks": ["Plane-wave DFT, of single defects or pairs in free-standing monolayers, in cells of 72 to 252 sites at Γ, with no spin–orbit coupling. Each charge's lowest shape and spin was searched for, and charged cells are corrected to a lone defect. HSE06, r²SCAN+rVV10 and rev-vdW-DF2 are relaxed on their own lattices. The screened hybrid, whose exact exchange follows the sheet's screening, is a single point on HSE06's structure. X_Y is X on a site of Y, v a vacancy, ad an adatom and i an interstitial. The levels missed their lab check, by about 15% of the gap against 12 that were measured on substrates, and ordered those no better than chance. HSE06's type of doping was right in 24 of 26 cases. No formation energy was checked against a measurement."], "members": [{"member": "Br_ad in MoS₂", "note": "HSE06's gap is 2.22 eV.", "HSE06": -0.73, "screened hybrid": -0.77, "r²SCAN+rVV10": -0.73, "rev-vdW-DF2": -0.76}, {"member": "Br_ad in WS₂", "note": "HSE06's gap is 2.36 eV.", "HSE06": -1.12, "screened hybrid": -1.12, "r²SCAN+rVV10": -1.06, "rev-vdW-DF2": -1.07}, {"member": "Br_ad in WSe₂", "note": "HSE06's gap is 2.08 eV.", "HSE06": -1.25, "screened hybrid": -1.25, "r²SCAN+rVV10": -1.18, "rev-vdW-DF2": -1.18}, {"member": "Br_ad in MoSe₂", "note": "HSE06's gap is 1.98 eV.", "HSE06": -0.9, "screened hybrid": -0.93, "r²SCAN+rVV10": -0.86, "rev-vdW-DF2": -0.9}, {"member": "Br_ad in MoTe₂", "note": "HSE06's gap is 1.57 eV.", "HSE06": -0.5, "screened hybrid": -0.54, "r²SCAN+rVV10": -0.48, "rev-vdW-DF2": -0.51}, {"member": "Br_ad in h-BN", "note": "HSE06's gap is 5.67 eV.", "HSE06": -3.19, "screened hybrid": -3.11, "r²SCAN+rVV10": -3.54, "rev-vdW-DF2": -3.0}, {"member": "Br_ad in InSe", "note": "HSE06's gap is 2.27 eV. In HSE06 the neutral adatom has moved one of the sheet's atoms 1.8 Å off its site, so this isn't a plain adatom's value.", "HSE06": 0.22, "screened hybrid": 0.17, "r²SCAN+rVV10": 0.14, "rev-vdW-DF2": 0.24}, {"member": "Br_ad in phosphorene", "note": "HSE06's gap is 1.60 eV.", "HSE06": -0.67, "screened hybrid": -0.73, "r²SCAN+rVV10": -0.71, "rev-vdW-DF2": -0.68}, {"member": "Br_ad in HfS₂", "note": "HSE06's gap is 2.18 eV. In HSE06 the charge 0 is never the lowest (negative U).", "HSE06": 0.15, "screened hybrid": 0.07, "r²SCAN+rVV10": 0.01, "rev-vdW-DF2": 0.0}, {"member": "Br_ad in PtSe₂", "note": "HSE06's gap is 1.98 eV.", "HSE06": -0.4, "screened hybrid": -0.43, "r²SCAN+rVV10": -0.47, "rev-vdW-DF2": -0.44}, {"member": "Br_ad in SnS₂", "note": "HSE06's gap is 2.52 eV.", "HSE06": 0.35, "screened hybrid": 0.28, "r²SCAN+rVV10": 0.18, "rev-vdW-DF2": 0.22}, {"member": "Br_ad in PdS₂", "note": "HSE06's gap is 2.19 eV.", "HSE06": -0.81, "screened hybrid": -0.91, "r²SCAN+rVV10": -1.0, "rev-vdW-DF2": -0.9}], "agreement": {"margin": 0.1, "all methods": {"on_each_member's_sign": {"agree": 11, "disagree": 0, "too_close_to_tell": 1}, "on_each_pair's_order": {"agree": 59, "disagree": 0, "too_close_to_tell": 7}}, "screened hybrid against HSE06": {"on_each_member's_sign": {"agree": 11, "disagree": 0, "too_close_to_tell": 1}, "on_each_pair's_order": {"agree": 61, "disagree": 0, "too_close_to_tell": 5}, "mean_difference": -0.035, "mean_absolute_difference_as_percent_of_the_mean_size": 5.6, "mean_absolute_difference_in_changes_between_members_as_percent_of_their_mean_size": 5.3}, "r²SCAN+rVV10 against HSE06": {"on_each_member's_sign": {"agree": 11, "disagree": 0, "too_close_to_tell": 1}, "on_each_pair's_order": {"agree": 59, "disagree": 0, "too_close_to_tell": 7}, "mean_difference": -0.0708, "mean_absolute_difference_as_percent_of_the_mean_size": 12.0, "mean_absolute_difference_in_changes_between_members_as_percent_of_their_mean_size": 14.6}, "rev-vdW-DF2 against HSE06": {"on_each_member's_sign": {"agree": 11, "disagree": 0, "too_close_to_tell": 1}, "on_each_pair's_order": {"agree": 60, "disagree": 0, "too_close_to_tell": 6}, "mean_difference": -0.0108, "mean_absolute_difference_as_percent_of_the_mean_size": 7.7, "mean_absolute_difference_in_changes_between_members_as_percent_of_their_mean_size": 10.7}}}, {"quantity": "the (0/-1) level, in eV above the middle of each method's own gap", "methods_and_checks": ["Plane-wave DFT, of single defects or pairs in free-standing monolayers, in cells of 72 to 252 sites at Γ, with no spin–orbit coupling. Each charge's lowest shape and spin was searched for, and charged cells are corrected to a lone defect. HSE06, r²SCAN+rVV10 and rev-vdW-DF2 are relaxed on their own lattices. The screened hybrid, whose exact exchange follows the sheet's screening, is a single point on HSE06's structure. X_Y is X on a site of Y, v a vacancy, ad an adatom and i an interstitial. The levels missed their lab check, by about 15% of the gap against 12 that were measured on substrates, and ordered those no better than chance. HSE06's type of doping was right in 24 of 26 cases. No formation energy was checked against a measurement."], "members": [{"member": "Br_ad in MoS₂", "note": "HSE06's gap is 2.22 eV.", "HSE06": 0.5, "screened hybrid": 0.44, "r²SCAN+rVV10": 0.39, "rev-vdW-DF2": 0.27}, {"member": "Br_ad in WS₂", "note": "HSE06's gap is 2.36 eV.", "HSE06": 0.3, "screened hybrid": 0.27, "r²SCAN+rVV10": 0.23, "rev-vdW-DF2": 0.12}, {"member": "Br_ad in WSe₂", "note": "HSE06's gap is 2.08 eV.", "HSE06": -0.12, "screened hybrid": -0.12, "r²SCAN+rVV10": -0.13, "rev-vdW-DF2": -0.21}, {"member": "Br_ad in MoSe₂", "note": "HSE06's gap is 1.98 eV.", "HSE06": 0.07, "screened hybrid": 0.05, "r²SCAN+rVV10": 0.04, "rev-vdW-DF2": -0.07}, {"member": "Br_ad in MoTe₂", "note": "HSE06's gap is 1.57 eV.", "HSE06": -0.11, "screened hybrid": -0.1, "r²SCAN+rVV10": -0.08, "rev-vdW-DF2": -0.15}, {"member": "Br_ad in h-BN", "note": "HSE06's gap is 5.67 eV.", "HSE06": -0.26, "screened hybrid": -0.09, "r²SCAN+rVV10": -0.55, "rev-vdW-DF2": -0.33}, {"member": "Br_ad in InSe", "note": "HSE06's gap is 2.27 eV. In HSE06 the neutral adatom has moved one of the sheet's atoms 1.8 Å off its site, so this isn't a plain adatom's value.", "HSE06": 0.39, "screened hybrid": 0.39, "r²SCAN+rVV10": 0.31, "rev-vdW-DF2": 0.36}, {"member": "Br_ad in phosphorene", "note": "HSE06's gap is 1.60 eV.", "HSE06": 0.31, "screened hybrid": 0.32, "r²SCAN+rVV10": 0.3, "rev-vdW-DF2": 0.25}, {"member": "Br_ad in HfS₂", "note": "HSE06's gap is 2.18 eV. In HSE06 the charge 0 is never the lowest (negative U).", "HSE06": -0.12, "screened hybrid": -0.16, "r²SCAN+rVV10": -0.15, "rev-vdW-DF2": -0.18}, {"member": "Br_ad in PtSe₂", "note": "HSE06's gap is 1.98 eV.", "HSE06": 0.21, "screened hybrid": 0.22, "r²SCAN+rVV10": 0.16, "rev-vdW-DF2": 0.13}, {"member": "Br_ad in SnS₂", "note": "HSE06's gap is 2.52 eV.", "HSE06": 1.08, "screened hybrid": 1.08, "r²SCAN+rVV10": 0.88, "rev-vdW-DF2": 0.72}, {"member": "Br_ad in PdS₂", "note": "HSE06's gap is 2.19 eV.", "HSE06": 0.63, "screened hybrid": 0.66, "r²SCAN+rVV10": 0.56, "rev-vdW-DF2": 0.48}], "agreement": {"margin": 0.1, "all methods": {"on_each_member's_sign": {"agree": 9, "disagree": 0, "too_close_to_tell": 3}, "on_each_pair's_order": {"agree": 52, "disagree": 0, "too_close_to_tell": 14}}, "screened hybrid against HSE06": {"on_each_member's_sign": {"agree": 9, "disagree": 0, "too_close_to_tell": 3}, "on_each_pair's_order": {"agree": 54, "disagree": 0, "too_close_to_tell": 12}, "mean_difference": 0.00667, "mean_absolute_difference_as_percent_of_the_mean_size": 9.3, "mean_absolute_difference_in_changes_between_members_as_percent_of_their_mean_size": 12.4}, "r²SCAN+rVV10 against HSE06": {"on_each_member's_sign": {"agree": 10, "disagree": 0, "too_close_to_tell": 2}, "on_each_pair's_order": {"agree": 56, "disagree": 0, "too_close_to_tell": 10}, "mean_difference": -0.0767, "mean_absolute_difference_as_percent_of_the_mean_size": 23.9, "mean_absolute_difference_in_changes_between_members_as_percent_of_their_mean_size": 21.7}, "rev-vdW-DF2 against HSE06": {"on_each_member's_sign": {"agree": 11, "disagree": 0, "too_close_to_tell": 1}, "on_each_pair's_order": {"agree": 55, "disagree": 0, "too_close_to_tell": 11}, "mean_difference": -0.124, "mean_absolute_difference_as_percent_of_the_mean_size": 36.3, "mean_absolute_difference_in_changes_between_members_as_percent_of_their_mean_size": 23.5}}}]}